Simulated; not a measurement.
{"formula": "V3O5F", "space_group": "P-1", "property": "Bader charges", "method": {"name": "r²SCAN+U (U = 1 eV on V), with Bader's analysis of the density", "program": "our DFT code", "known_error": "In our tests on over 100 crystals, our DFT code's and VASP's mean charges of an element differed by 0.01 e in the median, and by about 0.3 e at most, in perchlorates, where our DFT code's match a calculation with all the electrons."}, "notes": ["Sites are numbered by element in the order of the structure's list, and are given only where an element's atoms differ by 0.05 e or more.", "A Bader charge is not an oxidation state: in a salt it's usually smaller, and in an alloy it also counts how the atoms share the space.", "Our own script averages the atoms' charges, and gives any maximum of the density on a bond between two like atoms of a non-metal or metalloid to those atoms.", "The remaining notes are on the crystal's structure and ground state.", "In our tests on oxides, the gap in r²SCAN with a U missed measured ones by 0.5 eV on average, and was about as often too wide as too narrow.", "r²SCAN+U can choose the wrong magnetic order, or give one to a crystal that really has none."], "caution": "The crystal's structure or ground state is in some doubt; see the notes after the results.", "structure": {"cell": {"a": 4.51, "b": 5.403, "c": 7.557, "alpha": 86.93, "beta": 89.06, "gamma": 88.29}, "sites": [["V", "1a", 0, 0, 0], ["V", "1e", 0.5, 0.5, 0], ["V", "2i", 0.0177, 0.3536, 0.6728], ["V", "2i", 0.4811, 0.8472, 0.646], ["O", "2i", 0.1897, 0.7019, 0.1038], ["O", "2i", 0.2041, 0.3712, 0.4272], ["O", "2i", 0.2149, 0.0241, 0.7674], ["O", "2i", 0.2989, 0.5284, 0.7641], ["O", "2i", 0.2916, 0.8709, 0.431], ["F", "2i", 0.3009, 0.1979, 0.1061]], "relaxed_in": "r²SCAN+U (U = 1 eV on V)", "starting_structure": "a calculated one from the Materials Project"}, "values": {"mean_charges_e": {"V": 2.16, "O": -1.14, "F": -0.76}, "charges_of_unlike_sites_e": {"V1": 2.06, "V2": 2.04, "V3": 2.23, "V4": 2.2, "O1": -1.18, "O2": -1.15, "O3": -1.13, "O4": -1.12, "O5": -1.13}, "mean_basin_volumes_Å3": {"V": 7.3, "O": 11.9, "F": 10.8}}, "ground_state": {"method": "r²SCAN+U", "program": "our DFT code", "energy_above_hull_meV_per_atom": 35, "magnetic_order": "antiferromagnetic"}, "notes_on_the_results": {"notes": ["The remaining notes are on the crystal's structure and ground state.", "The crystal lies 35 meV per atom above another structure of this formula, one from the Materials Project in space group Pmn2_1."]}, "run_times": {"this_property": ["Our DFT code, r²SCAN+U single point with Bader charges (36 atoms, 112 k-points, spin-polarised): 1.9 min on 16 vCPUs (Intel Xeon)."]}}